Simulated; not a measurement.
{"material": "amorphous SiO₂/largely crystalline HfO₂ with an oxide layer of 75% Sr and 25% Zr", "family": "dipole layers between amorphous silica and largely crystalline hafnia", "design": {"dopant": "Sr", "codopant": "Zr", "share": 25}, "added_cations_1e14_per_cm2": {"Sr": 5.44, "Zr": 1.81}, "method": "Learned potentials made this structure. NEP89 quenched the two films, and PET-MAD relaxed them, and then, with every mass set to 25 u, melted the middle of the stack at 5000 K, held it at 3200 K for 4.5 ps, cooled it to 1400 K in 9 ps and then to 100 K, and relaxed it. r²SCAN at 500 eV (PAW, Γ point, dipole correction) then relaxed it for up to 12 steps, towards 0.12 eV/Å. Atoms tagged 0 stayed where the potentials put them, and those tagged 2 moved as one body. The undoped stacks' and crystalline oxides' values were calculated beforehand in the DFT code, with the same PAW files. A threshold shift is the vacuum step of a blank, which is the same stack with a layer of HfO₂, less this stack's.", "check_against_measurements": "This method missed its check: for six elements, differences between mean shifts were 0.32 V off, where 0.25 was allowed and predicting no change gives 0.44. That supports a large change's direction, and not its size. The other quantities are unchecked. Measured with Sr alone, in other stacks: the most negative of five caps of unknown dose (Kirsch et al., Applied Physics Letters, 2008), whose shifts were 0.25 to 0.6 V in size (Sivasubramani et al., VLSI Symposium 2007). No measured shift was compared for Zr.", "limits": "There is no silicon channel, gate metal or fixed charge, and the layer was put at the interface by hand. The potentials have no explicit long-range electrostatics. PET-MAD's energies favour large dipoles more than r²SCAN's do, so it probably exaggerates differences between layers. The slab's free faces can set its gap. The melt's height is fixed by an assumed volume for each oxide, which the added thickness mostly repeats.", "note": "This is one small glass. Its step scatters from glass to glass by 0.6 to 1.2 V, depending on the layer, so only the mean of many is a prediction. A state's shares are as the DFT code divides it among the atoms, and another division would give other shares.", "zero_of_the_shifts": "The blank only adds HfO₂ to HfO₂, which should shift nothing, yet its vacuum step lies 0.26 ± 0.05 V from that of the stack with no layer, for an unknown cause. So the zero of these shifts is unsure by about that much, and those from the blank were mostly more negative than the measured ones.", "threshold_shift_of_all_cells_V": {"mean": -1.057, "standard_error": 0.075, "cells": 128, "mean_from_the_stack_with_no_layer": -0.793}, "r2SCAN": {"vacuum_step_hafnia_less_silica_eV": -0.95, "slab_gap_eV": 3.791, "highest_filled_state_shares": {"Si": 0.02, "O": 0.95, "Hf": 0.02, "Sr": 0.01, "Zr": 0.0}, "lowest_empty_state_shares": {"Si": 0.0, "O": 0.39, "Hf": 0.61, "Sr": 0.0, "Zr": 0.0}, "threshold_shift_V": -0.834, "largest_force_left_eV_per_angstrom": 0.069, "dopants": {"Sr": {"effective_coordination_number": 5.33, "oxygen_bond_angstrom": 2.529, "share_of_its_oxygens_on_Si": 0.58, "share_of_its_oxygens_on_Hf": 0.54}, "Zr": {"effective_coordination_number": 5.04, "oxygen_bond_angstrom": 2.064, "share_of_its_oxygens_on_Si": 0.27, "share_of_its_oxygens_on_Hf": 0.82}}, "Si_O_Si_bridges": 42, "oxygens_on_one_Si": 12, "O_O_bonds": 0}, "structure_from_the_learned_potentials": {"cell_angstrom": [10.5, 10.5, 29.0], "elements": "Si Si Si O O Si O Si O O O O O Si O Si O Si O O O Si O O Si O O O O O Si Si Si O Si Si O Si O O O O Si O Si O O O O O Si Si O O O Si Si O O O Si O O Si O O O O O O O O O O Hf O Hf Hf Hf O O Hf O O O O O O Hf Hf O Hf Hf O O Hf Hf O O Hf Hf Hf O O O Hf O Hf O Hf Hf O O O O O Hf O O Hf O O O O O O O O O O Hf O O O O O Hf O O Hf O O O Hf Sr Zr O O O Sr O Sr O Sr O O Sr O O Sr O Zr", "tags": "011111111000010101011101111100100011001111100111110000000001000010010111211122221121122112212122121221212111221211121122111121211211222121222221111111111111111111", "positions_angstrom": [[6.223, 4.49, 6.521], [5.952, 4.217, 9.629], [8.47, 2.587, 10.554], [2.98, 2.601, 12.314], [1.29, 8.146, 13.856], [1.145, 5.652, 10.686], [1.008, 4.982, 9.234], [0.329, 8.991, 12.878], [10.309, 5.601, 11.63], [4.187, 0.811, 5.87], [7.568, 8.087, 5.972], [6.368, 3.982, 8.049], [7.666, 4.291, 5.773], [4.388, 6.154, 13.786], [9.73, 7.758, 7.453], [5.571, 0.594, 11.614], [4.166, 2.169, 8.065], [7.915, 2.694, 16.225], [9.373, 4.705, 7.708], [8.839, 2.173, 12.028], [4.804, 9.872, 12.424], [4.456, 8.483, 11.633], [4.89, 8.663, 6.326], [10.346, 10.356, 13.579], [9.008, 6.606, 11.986], [5.871, 5.799, 9.796], [8.089, 6.851, 10.626], [6.903, 0.016, 10.825], [3.679, 10.112, 8.164], [10.27, 10.38, 7.181], [7.459, 0.158, 9.3], [9.988, 9.17, 8.195], [6.169, 7.696, 6.781], [6.127, 0.39, 8.346], [6.648, 7.186, 9.886], [3.627, 3.931, 11.738], [9.416, 6.224, 5.424], [9.2, 7.764, 5.918], [9.832, 3.351, 10.083], [2.351, 4.966, 11.494], [4.067, 7.302, 12.632], [1.044, 9.618, 11.477], [1.71, 8.726, 10.253], [8.571, 9.499, 8.872], [10.389, 3.931, 8.72], [5.824, 8.118, 10.883], [8.309, 1.532, 9.329], [7.18, 3.609, 10.53], [1.36, 7.205, 10.511], [5.751, 6.286, 14.556], [9.216, 4.729, 6.077], [3.746, 9.859, 6.544], [6.428, 7.874, 8.405], [5.076, 3.48, 5.916], [2.205, 9.547, 6.003], [0.645, 10.102, 5.848], [0.906, 2.618, 6.178], [0.977, 9.071, 8.815], [0.717, 1.18, 5.376], [4.566, 3.772, 10.388], [3.995, 2.358, 6.444], [5.842, 6.102, 6.483], [2.51, 2.918, 6.052], [4.596, 0.791, 8.827], [4.503, 0.936, 10.401], [0.59, 2.769, 7.798], [10.373, 3.712, 5.501], [3.304, 8.804, 10.503], [10.183, 8.895, 5.152], [8.485, 5.903, 13.326], [5.833, 1.793, 12.589], [4.473, 4.671, 12.965], [9.691, 4.628, 22.025], [0.322, 1.546, 17.369], [0.76, 5.306, 18.011], [4.598, 8.405, 19.584], [0.942, 0.493, 22.318], [6.191, 8.402, 23.415], [2.687, 3.155, 23.418], [6.191, 9.876, 22.026], [9.986, 3.781, 18.872], [9.501, 1.929, 19.55], [6.19, 1.903, 21.833], [4.454, 3.242, 19.823], [9.372, 6.099, 17.957], [4.439, 1.859, 23.79], [0.941, 1.864, 23.79], [4.482, 5.884, 20.178], [4.253, 9.933, 18.372], [9.691, 3.157, 23.418], [2.692, 9.878, 22.032], [1.047, 10.32, 18.198], [6.188, 3.154, 23.417], [2.838, 0.966, 18.048], [0.941, 7.112, 23.791], [9.694, 8.406, 23.419], [2.856, 7.112, 19.704], [2.691, 1.906, 21.832], [5.906, 0.499, 18.082], [4.441, 0.492, 22.317], [4.438, 5.74, 22.311], [1.94, 2.687, 16.665], [6.194, 7.152, 21.828], [3.799, 8.973, 16.696], [7.937, 1.859, 23.789], [10.248, 0.635, 15.445], [6.046, 5.958, 17.985], [2.808, 2.112, 19.807], [7.942, 7.109, 23.784], [0.94, 5.745, 22.315], [6.172, 7.094, 19.62], [0.937, 4.306, 23.844], [7.326, 8.403, 18.57], [1.61, 1.702, 14.951], [7.918, 3.159, 20.109], [4.439, 4.3, 23.839], [4.458, 4.509, 18.179], [0.945, 1.093, 20.09], [9.697, 1.908, 21.834], [2.692, 8.404, 23.417], [3.834, 3.42, 16.578], [6.258, 3.508, 18.245], [8.67, 9.994, 16.146], [9.682, 10.114, 18.828], [7.939, 4.301, 23.84], [7.813, 5.983, 20.169], [9.693, 9.878, 22.031], [2.119, 3.592, 18.646], [8.129, 4.293, 16.509], [6.19, 4.626, 22.025], [8.077, 4.593, 18.607], [1.048, 9.666, 16.318], [4.442, 7.107, 23.784], [2.69, 7.155, 21.831], [9.702, 7.158, 21.832], [4.37, 0.701, 20.18], [7.94, 5.74, 22.313], [2.082, 8.873, 19.076], [2.688, 4.628, 22.029], [7.941, 0.49, 22.318], [4.443, 9.549, 23.842], [7.939, 9.55, 23.843], [0.943, 9.554, 23.848], [6.222, 2.048, 19.644], [0.785, 1.667, 12.201], [7.839, 10.233, 17.902], [0.887, 4.257, 16.275], [8.212, 1.882, 17.695], [0.931, 6.879, 16.547], [4.38, 2.009, 14.482], [2.932, 6.037, 18.026], [7.536, 6.655, 15.947], [9.125, 2.265, 15.176], [0.654, 5.597, 14.33], [1.06, 6.158, 20.0], [7.814, 0.667, 20.096], [9.604, 7.784, 19.612], [6.556, 2.412, 15.439], [3.063, 6.286, 14.738], [7.289, 3.598, 13.346], [9.608, 8.077, 12.354], [2.282, 7.985, 15.758]]}, "structure_after_r2SCAN": {"cell_angstrom": [10.5, 10.5, 29.0], "elements": "Si Si Si O O Si O Si O O O O O Si O Si O Si O O O Si O O Si O O O O O Si Si Si O Si Si O Si O O O O Si O Si O O O O O Si Si O O O Si Si O O O Si O O Si O O O O O O O O O O Hf O Hf Hf Hf O O Hf O O O O O O Hf Hf O Hf Hf O O Hf Hf O O Hf Hf Hf O O O Hf O Hf O Hf Hf O O O O O Hf O O Hf O O O O O O O O O O Hf O O O O O Hf O O Hf O O O Hf Sr Zr O O O Sr O Sr O Sr O O Sr O O Sr O Zr", "tags": "011111111000010101011101111100100011001111100111110000000001000010010111211122221121122112212122121221212111221211121122111121211211222121222221111111111111111111", "positions_angstrom": [[6.223, 4.49, 6.521], [5.803, 4.212, 9.592], [8.37, 2.688, 10.577], [2.873, 2.502, 12.286], [0.913, 8.034, 13.673], [1.086, 5.646, 10.631], [1.016, 4.992, 9.169], [0.036, 8.932, 12.671], [10.185, 5.63, 11.461], [4.187, 0.811, 5.87], [7.568, 8.087, 5.972], [6.368, 3.982, 8.049], [7.666, 4.291, 5.773], [4.126, 6.136, 13.711], [9.73, 7.758, 7.453], [5.544, 0.542, 11.603], [4.166, 2.169, 8.065], [7.379, 2.561, 16.007], [9.373, 4.705, 7.708], [8.722, 2.385, 12.079], [4.761, 9.838, 12.436], [4.367, 8.47, 11.628], [4.89, 8.663, 6.326], [9.9, 10.25, 13.32], [8.839, 6.557, 11.8], [5.571, 5.794, 9.674], [7.894, 6.633, 10.467], [6.865, -0.075, 10.834], [3.679, 10.112, 8.164], [10.27, 10.38, 7.181], [7.444, 0.142, 9.326], [9.988, 9.17, 8.195], [6.169, 7.696, 6.781], [6.127, 0.39, 8.346], [6.466, 7.107, 9.838], [3.484, 3.849, 11.707], [9.416, 6.224, 5.424], [9.2, 7.764, 5.918], [9.76, 3.38, 10.056], [2.138, 4.818, 11.51], [3.836, 7.31, 12.574], [0.944, 9.588, 11.426], [1.693, 8.718, 10.246], [8.571, 9.499, 8.872], [10.389, 3.931, 8.72], [5.73, 8.033, 10.905], [8.242, 1.543, 9.428], [7.05, 3.673, 10.51], [1.452, 7.171, 10.498], [5.498, 6.282, 14.462], [9.216, 4.729, 6.077], [3.746, 9.859, 6.544], [6.428, 7.874, 8.405], [5.076, 3.48, 5.916], [2.205, 9.547, 6.003], [0.645, 10.102, 5.848], [0.906, 2.618, 6.178], [0.977, 9.071, 8.815], [0.717, 1.18, 5.376], [4.427, 3.716, 10.352], [3.995, 2.358, 6.444], [5.842, 6.102, 6.483], [2.51, 2.918, 6.052], [4.596, 0.791, 8.827], [4.488, 0.902, 10.393], [0.59, 2.769, 7.798], [10.373, 3.712, 5.501], [3.272, 8.884, 10.485], [10.183, 8.895, 5.152], [8.356, 5.92, 13.185], [5.733, 1.768, 12.547], [4.308, 4.686, 12.859], [9.031, 4.537, 21.707], [-0.265, 1.421, 17.031], [0.135, 5.173, 17.67], [3.976, 8.299, 19.27], [0.282, 0.402, 22.0], [5.531, 8.31, 23.097], [2.027, 3.063, 23.1], [5.531, 9.784, 21.708], [9.359, 3.664, 18.568], [8.866, 1.848, 19.279], [5.53, 1.811, 21.515], [3.834, 3.151, 19.488], [8.757, 5.998, 17.676], [3.779, 1.767, 23.472], [0.28, 1.772, 23.472], [3.831, 5.78, 19.848], [3.627, 9.851, 18.098], [9.03, 3.065, 23.1], [2.032, 9.787, 21.714], [0.421, 10.236, 17.922], [5.527, 3.062, 23.099], [2.22, 0.89, 17.751], [0.28, 7.02, 23.473], [9.034, 8.314, 23.101], [2.231, 7.009, 19.376], [2.031, 1.814, 21.514], [5.287, 0.4, 17.793], [3.78, 0.4, 21.999], [3.778, 5.648, 21.993], [1.385, 2.537, 16.337], [5.534, 7.06, 21.51], [3.257, 8.967, 16.375], [7.276, 1.767, 23.471], [9.641, 0.463, 15.178], [5.46, 5.838, 17.699], [2.176, 2.052, 19.497], [7.281, 7.017, 23.466], [0.28, 5.653, 21.997], [5.539, 6.985, 19.302], [0.276, 4.214, 23.526], [6.721, 8.289, 18.271], [1.071, 1.545, 14.642], [7.267, 3.073, 19.81], [3.779, 4.208, 23.521], [3.86, 4.415, 17.836], [0.318, 1.012, 19.778], [9.036, 1.816, 21.516], [2.031, 8.312, 23.099], [3.266, 3.281, 16.261], [5.643, 3.385, 17.918], [8.068, 9.819, 15.875], [9.06, 10.006, 18.544], [7.279, 4.209, 23.522], [7.18, 5.894, 19.865], [9.033, 9.786, 21.713], [1.533, 3.535, 18.308], [7.585, 4.168, 16.226], [5.53, 4.534, 21.707], [7.424, 4.502, 18.304], [0.444, 9.504, 16.072], [3.782, 7.015, 23.466], [2.029, 7.064, 21.513], [9.041, 7.066, 21.514], [3.713, 0.621, 19.877], [7.279, 5.649, 21.995], [1.502, 8.776, 18.724], [2.027, 4.536, 21.711], [7.28, 0.398, 22.0], [3.782, 9.457, 23.524], [7.279, 9.458, 23.525], [0.283, 9.462, 23.53], [5.584, 1.955, 19.339], [0.604, 1.642, 12.192], [7.215, 10.117, 17.631], [0.305, 4.091, 15.956], [7.639, 1.751, 17.459], [0.273, 6.692, 16.172], [4.05, 1.569, 14.338], [2.334, 6.022, 17.64], [7.397, 6.738, 15.673], [8.55, 2.098, 14.951], [0.39, 5.389, 13.996], [0.439, 6.055, 19.652], [7.165, 0.562, 19.796], [8.987, 7.674, 19.31], [6.008, 2.273, 15.283], [2.752, 6.226, 14.598], [6.913, 3.703, 13.324], [9.368, 8.08, 11.964], [1.751, 7.824, 15.604]]}, "run_times": ["melt and quench of 2 cells with the learned potential PET-MAD, 64 runs (162 atoms): 3,407 to 6,170 s each on 4 vCPUs (AMD EPYC).", "r²SCAN relaxation, 128 runs (162 atoms): 111 to 1,262 s each on 16 vCPUs (AMD EPYC, Intel Xeon).", "HSE06 single point, 4 runs (162 atoms): 439 to 702 s each on 16 vCPUs (AMD EPYC)."]}